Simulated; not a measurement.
{"formula": "BeP2", "space_group": "P4_12_12", "property": "orbital make-up of the electronic states", "method": {"name": "r²SCAN, with Löwdin's projections of the states", "program": "our DFT code", "known_error": "In our tests on 61 crystals, our DFT code and VASP agreed within 0.05 eV on a centre and 1 point on a share nine times in ten, but another choice of orbitals often changes a share by 10 to 60% of itself, and typically moves a centre by 0.1 eV, or by 0.3 for an early metal's d and 0.7 for a metal's p."}, "notes": ["Our DFT code projects the states on free atoms' orbitals, made orthogonal by Löwdin's method, and our own script averages over energy, so counts and shares are approximate.", "A shell's centre is the mean energy of the middle 80% of its filled states, over all its element's atoms, and its marks are the means around their 10% and 90% points. Its count includes its share of the bonds, so a formally empty shell has one too.", "Energies are from the valence-band top, and states are counted down to −17 eV. A shell may have gaps between its marks, so its centre is a mean and needn't be a level. Weight in a distant band can pull a mark far out, and the centre too.", "The shares of the highest filled and the lowest empty state are means over any states that are degenerate with them. Those within 0.3 eV can differ, since a flatter band nearby can outweigh that state.", "The rest of the states lies in shells that aren't named, such as most elements' outer s, or in no orbital, as between the atoms.", "The remaining notes are on the crystal's structure and ground state.", "The gap in r²SCAN is typically 20 to 30% too narrow, by our tests."], "structure": {"cell": {"a": 4.798, "c": 17.114}, "sites": [["Be", "8b", 0.1467, 0.343, 0.303], ["P", "8b", 0.0083, 0.9827, 0.6257], ["P", "8b", 0.1696, 0.6798, 0.0525]], "relaxed_in": "r²SCAN", "starting_structure": "a guess, made by putting other elements into another crystal's structure, and relaxing or resizing it with learned potentials"}, "values": {"filled_shells": {"P 3p": {"electrons_per_atom": 3.4, "centre_eV": -3.31, "lower_mark_eV": -8.0, "upper_mark_eV": -0.7}}, "shares_within_0.3_eV_of_the_valence_band_top_percent": {"P 3p": 71, "the rest": 29}, "shares_within_0.3_eV_of_the_conduction_band_bottom_percent": {"P 3p": 64, "the rest": 36}, "shares_of_the_highest_filled_state_percent": {"P 3p": 73, "the rest": 27}, "shares_of_the_lowest_empty_state_percent": {"P 3p": 71, "the rest": 29}}, "ground_state": {"method": "r²SCAN", "program": "our DFT code", "energy_above_hull_meV_per_atom": 22, "magnetic_order": "none"}, "notes_on_the_results": {"notes": ["The remaining notes are on the crystal's structure and ground state.", "The crystal lies 22 meV per atom above another structure of this formula, one from the Materials Project in space group C2/c."]}, "run_times": {"this_property": ["Our DFT code, r²SCAN single point with density of states (24 atoms, 108 k-points, 576-point k-mesh for the density of states): 32 s on 16 vCPUs (AMD EPYC)."]}}